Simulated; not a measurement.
{"formula": "TiMn2Ir3", "space_group": "Cmmm", "property": "relaxed structure and formation energy", "method": {"name": "r²SCAN", "program": "our DFT code", "known_error": "On magnetic metals in our tests, it missed measured formation enthalpies by 0.08 eV per atom and volumes by 2% on average. Its competing phases and elements may have used any of our builds. Put on one zero, their energies agreed within 0.13 meV per atom in nine of ten, but about one magnetic run in fifty ended in another state."}, "notes": ["A learned potential took the relaxation's first steps, and DFT finished it. No distortion of lower symmetry was looked for, except any that an order of spins or orbitals brings, so the crystal may be unstable against one.", "The values with spin–orbit coupling rest on a further run, with no atom moved and the spins started along c. All the others leave it out. In our tests on six compounds, our DFT code and VASP differed by 0.01 eV per atom on average in the coupling's effect on the formation energy.", "The hull is built from a list of measured and predicted phases of these elements, in the same method. Most of those were relaxed by a learned potential and then loosely by DFT, which in a few left the potential's cell as it was.", "In our tests the cohesive energies of 22 transition metals missed by 0.4 eV per atom on average, and a compound carries its elements' errors in proportion.", "The states at the Fermi level are averaged over about 0.1 eV.", "A label such as Mn1 counts that element's sites, in the structure's order.", "The formation energy is relative to ω-Ti (lower in r²SCAN than its usual form), antiferromagnetic δ-Mn (lower in r²SCAN than its usual form) and fcc Ir.", "Our list of phases has no other structure of this formula, so none was compared.", "r²SCAN can give a metal moments that are too large, or that the real one lacks, and can choose the wrong order.", "r²SCAN's large moments on Mn made several metals' volumes over 5% too large in our tests."], "structure": {"cell": {"a": 4.343, "b": 13.018, "c": 6.096}, "sites": [["Ti", "4i", 0, 0.3361, 0], ["Mn", "2a", 0, 0, 0], ["Mn", "2d", 0, 0, 0.5], ["Mn", "4j", 0, 0.3324, 0.5], ["Ir", "4l", 0, 0.5, 0.2501], ["Ir", "8n", 0, 0.1677, 0.2452]], "relaxed_in": "r²SCAN", "before_relaxation": {"source": "a calculated one from the Alexandria database", "space_group": "Cmmm", "cell": {"a": 4.376, "b": 13.115, "c": 6.075}, "sites": [["Ti", "4i", 0, 0.3359, 0], ["Mn", "2a", 0, 0, 0], ["Mn", "2d", 0, 0, 0.5], ["Mn", "4j", 0, 0.3319, 0.5], ["Ir", "4l", 0, 0.5, 0.2516], ["Ir", "8n", 0, 0.1671, 0.2468]]}}, "values": {"formation_energy_eV_per_atom": -0.655, "energy_above_hull_meV_per_atom": 21, "cohesive_energy_eV_per_atom": 6.07, "band_gap_eV": 0.0, "states_at_fermi_level_per_eV_per_atom": 0.35, "unenhanced_sommerfeld_coefficient_mJ_per_K2_per_mol_of_atoms": 0.81, "density_g_per_cm3": 14.15, "volume_Å3_per_atom": 14.36, "magnetic_order": "ferromagnetic", "kind_of_order_is_decided_in_this_method": true, "net_moment_μB_per_formula_unit": 9.05, "formation_energy_with_spin_orbit_eV_per_atom": -0.641, "band_gap_with_spin_orbit_eV": 0.0, "states_at_fermi_level_with_spin_orbit_per_eV_per_atom": 0.36, "dimensions_of_bonding": 3, "is_polar": false, "nearest_neighbours_Å": {"Ti–Ir": 2.62, "Mn–Ir": 2.65}, "neighbours": {"Ti": "8 Ir (2 at 2.62, 4 at 2.64 and 2 at 2.65 Å), 4 Mn (2 at 3.04 and 2 at 3.05 Å) and 2 Ti at 3.12 Å", "Mn1": "8 Ir at 2.65 Å, 4 Ti at 3.04 Å and 2 Mn at 3.05 Å", "Mn2": "8 Ir (4 at 2.65 and 4 at 2.68 Å) and 6 Mn (2 at 3.05 and 4 at 3.08 Å)", "Mn3": "8 Ir (2 at 2.65, 2 at 2.66 and 4 at 2.67 Å), 2 Ti at 3.05 Å and 4 Mn (2 at 3.05 and 2 at 3.08 Å)", "Ir1": "2 Ti at 2.62 Å, 6 Mn (4 at 2.65 and 2 at 2.66 Å) and 6 Ir (2 at 3.05 and 4 at 3.08 Å)", "Ir2": "3 Ti (2 at 2.64 and 1 at 2.65 Å), 5 Mn (2 at 2.65, 2 at 2.67 and 1 at 2.68 Å) and 6 Ir at 2.99 to 3.11 Å"}, "lowest_mixture_of_other_formulas": [{"formula": "TiMnIr2", "space_group": "Fm-3m", "share_of_atoms": 0.667, "formation_energy_eV_per_atom": -0.777, "structure_is_from": "the Materials Project"}, {"formula": "MnIr", "space_group": "P4/mmm", "share_of_atoms": 0.333, "formation_energy_eV_per_atom": -0.471, "structure_is_by_analogy": true}], "energy_above_that_mixture_meV_per_atom": 21}, "run_times": {"relaxation_and_ground_state": ["The learned potential PET-OMat, first guess at the structure, which DFT may not use (12 atoms): 9 s on 4 vCPUs (AMD EPYC).", "Our DFT code, r²SCAN single point, 2 runs (spin-polarised): 22 s (12 atoms, 48 k-points) and 32 s (24 atoms, 24 k-points) on 4 vCPUs (Intel Xeon).", "Our DFT code, r²SCAN single point, 27 runs (spin-polarised): from 10 s (12 atoms, 270 k-points, light settings) to 94 s (24 atoms, 192 k-points, light settings) on 16 vCPUs, summing to 17 min.", "Our DFT code, r²SCAN relaxation, 5 runs (spin-polarised): from 26 s (12 atoms, 216 k-points, 5 steps) to 96 s (24 atoms, 108 k-points, 5 steps) on 16 vCPUs (Intel Xeon), summing to 4.8 min.", "Our DFT code, r²SCAN single point with band energies (12 atoms, 540 k-points, bands at 238 k-points, spin-polarised): 54 s on 16 vCPUs (Intel Xeon).", "Our DFT code, r²SCAN single point with density of states (12 atoms, 144 k-points, 1,152-point k-mesh for the density of states, spin-polarised): 14 s on 16 vCPUs (AMD EPYC).", "Our DFT code, r²SCAN+SOC single point with density of states (12 atoms, 144 k-points, 1,152-point k-mesh for the density of states): 2.5 min on 16 vCPUs (Intel Xeon).", "Together these used 7.0 vCPU-hours."]}}